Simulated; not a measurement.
{"formula": "LaAuSb2", "space_group": "P4/nmm", "property": "surface energy and work function", "of": {"face": "(0 0 1)", "termination": "half a plane of Sb, with La at 2.60 Å beneath it as cut"}, "method": {"name": "r²SCAN+rVV10 on a slab", "program": "our DFT code", "known_error": "In our r²SCAN tests, work functions were 0.2 eV too low on average and up to 0.7 (37 faces of 16 crystals), and five elements' mean surface energies within 21% of measurement; compounds' are untested."}, "notes": ["The surface stress is rough: in our test on one face of a metal, it went from 0.8 to 1.9 N/m with the mesh and the thickness.", "The cut leaves half of one plane on each side, and a face that ends in a whole plane can have very different values.", "The cut breaks 20.3 La–Sb (3.42 Å) and 10.2 Sb–Sb (3.14 Å) bonds per nm², for the two new faces together.", "The slab is bare and stoichiometric. A learned potential (PET-OMat) chose its cut and starting positions, from which r²SCAN+rVV10 relaxed it. A reconstruction may have been missed, and no other thickness was tried.", "The values leave out spin–orbit coupling.", "The remaining notes are on the crystal's structure and ground state.", "Only estimates put some other structures of this formula higher, so one may still be lower. They rest partly on a stored DFT result in VASP's r²SCAN+rVV10, shifted by a fit to the scale of our DFT code's r²SCAN+rVV10, and partly on a structure that a learned potential relaxed, and DFT didn't."], "values": {"surface_energy_J_per_m2": 1.01, "work_function_eV": 4.89, "tensile_surface_stress_averaged_over_directions_N_per_m": -0.6, "outer_atoms_move_out_from_slab_middle_A": {"Sb": {"least": -0.23, "greatest": 0.1}}}, "structure": {"origin_choice": 2, "cell": {"a": 4.436, "c": 10.594}, "sites": [["La", "2c", 0.25, 0.25, 0.2545], ["Au", "2a", 0.75, 0.25, 0], ["Sb", "2b", 0.75, 0.25, 0.5], ["Sb", "2c", 0.25, 0.25, 0.8319]], "relaxed_in": "r²SCAN+rVV10", "starting_structure": "a measured one from the Crystallography Open Database", "slab": {"atoms": 32, "thickness_A": 21.2, "surface_cell": {"a": 4.44, "b": 8.87, "gamma": 90.0}}}, "ground_state": {"method": "r²SCAN+rVV10", "program": "our DFT code", "energy_above_hull_meV_per_atom": 30, "magnetic_order": "none"}, "notes_on_the_results": {"notes": ["Another cut of this face gives 1.04 J/m², as the mean of its two sides."]}, "run_times": {"this_property": ["The learned potential PET-OMat, first guess at the structure, which DFT may not use (8 atoms): 11 s on 4 vCPUs (Intel Xeon).", "The learned potential PET-OMat, screening and relaxations of candidate slabs, 4 runs (at most 112 atoms): from 35 s (1 face) to 3.9 min (12 faces) on 16 vCPUs, summing to 6.3 min.", "Our DFT code, r²SCAN+rVV10 relaxation in a fixed cell, 4 runs (cell with vacuum): from 76 s (24 atoms, 36 k-points, 7 steps) to 2.5 min (32 atoms, 36 k-points, 7 steps) on 16 vCPUs (Intel Xeon), summing to 7.2 min.", "Our DFT code, r²SCAN+rVV10 single point, 7 runs: from 25 s (16 atoms, 567 k-points) to 2.1 min (32 atoms, 91 k-points, cell with vacuum) on 16 vCPUs, summing to 7.5 min.", "Our DFT code, r²SCAN+rVV10 single point (8 atoms, 1,040 k-points): 31 s on 16 vCPUs (AMD EPYC).", "Together these used 5.8 vCPU-hours.", "These runs were for 4 cuts of its faces together."]}}